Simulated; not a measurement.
{"material": "amorphous Hf₆₅Ta₂₆Si₉ oxide", "family": "amorphous high-κ oxides", "design": {"base": "Hf", "second": "Ta", "second_percent": 26, "third": "Si", "third_percent": 9, "fourth": null, "fourth_percent": 0, "nitrogen": 0}, "nominal_atomic_percent": {"Hf": 20.77, "O": 68.05, "Si": 2.88, "Ta": 8.31}, "method": "One cell of this glass, which learned potentials quenched from the melt and DFT then relaxed. One cell's values scatter about the glass's. Springs kept the hot anions from pairing. So fast a quench leaves more disorder than a real glass has, and the composition may really crystallise or unmix. VASP then calculated the cells in r²SCAN+rVV10 at one k-point, without spin. A cell counts as relaxed if no force is over 0.15 eV/Å. A learned potential proposes how the ions follow a strain or a field, and directions in which it slides are pinned. That can leave one cell's modulus a fifth too high. The moduli are Voigt's averages, an upper bound. Neighbours are counted within 1.32 times the cation's usual distance to its three nearest anions, and their means are over the cations. The mean bond length averages each kind of bond's median. The formation energy is from the elements' crystals and molecules, whose runs had their own cutoff and k-meshes, with no correction. The electrons' responses are plain r²SCAN's. The spectrum is of independent electrons on a finer mesh, with the empty bands raised by HSE06's shift. Tauc's line is fitted where α is 30,000 to 200,000 per cm, and no gap is given where it ends well below the cells' lowest transitions. The index is at 633 nm, from ε∞ in a finite field, with that spectrum's dispersion.", "check_against_measurements": {"summary": "Against measurements on dense films and bulk glasses of oxides and oxynitrides, this method's mean error, and its root-mean-square error in a change, were: density 1% low and 5% (45 cases); Young's modulus 18% low and 21% (29 cases); index 1% high and 3% (34 cases); dielectric constant κ 3% low and 37% (76 cases); Tauc gap 13% low and 23% (31 cases, and 1 with no value). Over amorphous materials of all sorts, they were 1% high and 2% for 50 bond lengths, and 1% high and 13% for 53 coordination numbers. No formation energy or thermal conductivity was compared.", "properties": {"density": {"bar": "met", "least_change_taken_as_resolved": "12%"}, "Young's modulus": {"bar": "missed, with an error in a change of 21% (23% among films), against a bar of 11% and 64% for predicting no change", "least_change_taken_as_resolved": "26%"}, "refractive index": {"bar": "missed, with an error in a change of 4.1% among films, against a bar of 3.5% and 19% for predicting no change", "least_change_taken_as_resolved": "7%"}, "dielectric constant κ": {"bar": "missed, with an error in a change of 37% (45% among films), against a bar of 15% and 90% for predicting no change", "least_change_taken_as_resolved": "57%"}, "Tauc gap": {"bar": "missed, with an error in a change of 23%, against a bar of 9% and 39% for predicting no change", "least_change_taken_as_resolved": "26%"}, "mean bond length": {"bar": "missed, with an error in a change of 2.7% among films, against a bar of 2% and 22% for predicting no change", "least_change_taken_as_resolved": "4%"}, "mean coordination number": {"bar": "missed, with an error in a change of 13% (15% among films), against a bar of 10% and 69% for predicting no change", "least_change_taken_as_resolved": "17%"}}}, "atoms_in_the_cell": {"Hf": 21, "O": 68, "Si": 3, "Ta": 8}, "density_g_per_cm3": 7.813, "youngs_modulus_gpa": 88.088, "mean_coordination": 5.812, "mean_bond_length_angstrom": 2.044, "formation_energy_ev_per_atom": -3.432, "static_dielectric_constant": 16.212, "refractive_index": 1.985, "tauc_gap_ev": 5.052, "bulk_modulus_gpa": 79.137, "shear_modulus_gpa": 33.507, "electronic_dielectric_constant": 3.823, "hse06_gap_between_levels_at_gamma_ev": 4.879, "failures": [], "structure_from_the_learned_potential": {"cubic_cell_side_angstrom": 11.132, "positions_angstrom": {"Hf": [[6.275, 6.532, 4.174], [6.56, 3.432, 6.392], [4.133, 10.706, 3.267], [1.258, 5.628, 6.668], [0.679, 8.912, 8.027], [10.504, 2.995, 6.171], [1.099, 0.452, 1.903], [1.28, 10.987, 5.153], [8.487, 4.201, 3.685], [7.592, 0.492, 4.319], [5.851, 5.762, 1.048], [8.441, 1.613, 8.809], [5.606, 2.834, 2.59], [6.839, 8.923, 1.585], [4.985, 0.558, 6.44], [5.896, 8.115, 7.534], [8.65, 6.466, 6.272], [3.391, 7.638, 2.092], [0.269, 3.474, 2.659], [8.994, 1.984, 0.825], [3.591, 3.176, 8.158]], "O": [[10.909, 10.196, 1.264], [1.723, 10.294, 8.908], [2.158, 10.425, 3.212], [2.162, 9.317, 6.126], [10.608, 5.397, 3.021], [10.693, 6.382, 5.627], [3.687, 6.015, 0.61], [8.318, 6.151, 4.298], [8.758, 10.612, 8.14], [10.909, 10.903, 3.785], [9.378, 8.314, 6.903], [10.939, 1.884, 1.429], [5.38, 4.299, 8.066], [8.574, 4.178, 5.883], [3.725, 8.615, 4.075], [7.307, 6.088, 7.9], [1.371, 7.106, 7.935], [3.831, 1.064, 8.033], [6.836, 1.988, 0.952], [7.283, 8.662, 9.15], [5.632, 9.956, 7.089], [1.779, 2.263, 8.848], [4.272, 7.463, 6.352], [8.695, 10.553, 5.476], [4.437, 8.19, 8.962], [6.761, 4.592, 2.532], [1.338, 4.162, 4.503], [5.684, 11.121, 4.468], [6.949, 7.597, 5.8], [6.61, 5.139, 10.384], [7.68, 9.698, 3.219], [4.836, 3.892, 1.07], [2.92, 4.61, 9.468], [8.678, 9.091, 0.756], [10.204, 8.305, 3.486], [6.221, 10.328, 0.103], [4.171, 10.89, 10.196], [1.941, 6.935, 5.094], [4.814, 9.298, 2.021], [10.993, 10.247, 6.635], [7.619, 3.521, 8.263], [8.75, 0.615, 2.545], [5.743, 7.693, 0.22], [7.015, 7.079, 2.266], [4.008, 3.201, 3.711], [3.284, 0.648, 5.088], [7.16, 2.511, 3.969], [4.679, 1.02, 1.944], [1.531, 7.249, 2.534], [4.007, 2.342, 10.375], [2.602, 4.064, 6.624], [6.86, 1.401, 6.349], [4.688, 6.355, 2.884], [2.047, 0.703, 0.247], [11.007, 4.46, 7.352], [6.443, 1.328, 9.386], [9.596, 1.732, 7.226], [6.054, 4.873, 5.145], [2.999, 8.596, 0.302], [9.239, 2.73, 10.185], [9.252, 3.653, 1.892], [1.092, 1.744, 5.888], [1.641, 1.958, 3.306], [10.361, 8.866, 9.429], [8.767, 0.279, 10.501], [1.655, 4.019, 1.164], [10.065, 2.903, 4.187], [4.551, 2.656, 6.216]], "Si": [[3.082, 8.092, 5.476], [9.359, 9.945, 6.776], [6.775, 4.822, 8.83]], "Ta": [[2.663, 2.824, 4.943], [5.542, 1.069, 10.941], [9.672, 9.979, 2.614], [8.704, 9.561, 9.946], [0.215, 6.873, 3.82], [2.503, 0.734, 9.559], [3.161, 4.248, 0.131], [4.562, 9.013, 10.575]]}}, "structure_relaxed_by_dft": {"cubic_cell_side_angstrom": 11.061, "positions_angstrom": {"Hf": [[6.148, 6.633, 4.254], [6.545, 3.414, 6.292], [4.111, 10.65, 3.238], [1.289, 5.58, 6.646], [0.596, 8.798, 7.981], [10.46, 2.988, 6.109], [1.071, 0.417, 1.894], [1.287, 10.916, 5.125], [8.441, 4.254, 3.625], [7.561, 0.533, 4.347], [5.797, 5.721, 1.068], [8.381, 1.588, 8.711], [5.59, 2.816, 2.562], [6.759, 8.865, 1.576], [4.966, 0.543, 6.412], [5.906, 8.039, 7.539], [8.633, 6.41, 6.244], [3.355, 7.577, 2.046], [0.233, 3.437, 2.633], [8.929, 1.98, 0.788], [3.593, 3.157, 8.115]], "O": [[10.792, 10.114, 1.271], [1.646, 10.23, 8.809], [2.148, 10.318, 3.189], [2.213, 9.246, 6.065], [10.458, 5.349, 3.039], [10.656, 6.339, 5.613], [3.639, 5.986, 0.593], [8.209, 6.18, 4.289], [8.716, 10.525, 8.095], [10.828, 10.861, 3.779], [9.498, 8.258, 6.943], [10.857, 1.852, 1.408], [5.359, 4.275, 8.007], [8.552, 4.215, 5.833], [3.792, 8.56, 4.027], [7.282, 6.058, 7.867], [1.413, 7.055, 7.906], [3.787, 1.055, 7.972], [6.792, 1.983, 0.944], [7.233, 8.582, 9.113], [5.587, 9.877, 7.076], [1.74, 2.271, 8.778], [4.369, 7.345, 6.194], [8.636, 10.392, 5.413], [4.37, 8.082, 8.877], [6.757, 4.517, 2.451], [1.285, 4.139, 4.492], [5.657, 0.024, 4.442], [7.014, 7.652, 5.843], [6.576, 5.081, 10.334], [7.567, 9.668, 3.203], [4.768, 3.864, 1.071], [2.888, 4.613, 9.365], [8.605, 9.0, 0.787], [10.132, 8.254, 3.519], [6.196, 10.26, 0.061], [4.118, 10.822, 10.119], [1.966, 6.873, 5.051], [4.734, 9.268, 1.931], [10.962, 10.227, 6.585], [7.597, 3.495, 8.168], [8.67, 0.646, 2.561], [5.682, 7.624, 0.216], [6.904, 7.049, 2.32], [3.983, 3.178, 3.672], [3.276, 0.646, 5.049], [7.072, 2.565, 4.051], [4.646, 1.01, 1.892], [1.506, 7.177, 2.504], [3.969, 2.349, 10.29], [2.628, 4.035, 6.554], [6.866, 1.361, 6.351], [4.627, 6.284, 2.876], [2.025, 0.688, 0.244], [10.952, 4.44, 7.329], [6.395, 1.331, 9.3], [9.538, 1.692, 7.114], [6.011, 4.926, 5.133], [2.928, 8.529, 0.261], [9.197, 2.715, 10.077], [9.211, 3.648, 1.85], [1.107, 1.742, 5.869], [1.618, 1.922, 3.294], [10.316, 8.781, 9.477], [8.709, 0.28, 10.447], [1.604, 3.997, 1.149], [9.956, 2.857, 4.148], [4.563, 2.63, 6.167]], "Si": [[3.118, 8.022, 5.417], [9.342, 9.884, 6.73], [6.75, 4.778, 8.777]], "Ta": [[2.651, 2.801, 4.912], [5.491, 1.053, 10.864], [9.57, 9.915, 2.647], [8.656, 9.493, 9.925], [0.213, 6.813, 3.807], [2.439, 0.72, 9.47], [3.106, 4.221, 0.105], [4.501, 8.944, 10.481]]}}, "run_times": ["melt and quench on the learned potential PET-MAD-S 1.6 (with VASP's single points, to correct its pressure), 6 runs (97 to 100 atoms): 5,859 to 12,760 s each on 4 vCPUs (AMD EPYC).", "r²SCAN+rVV10 relaxation in VASP, 6 runs (97 to 100 atoms): 338 to 786 s each on 16 vCPUs (AMD EPYC, Intel Xeon).", "r²SCAN response to a field in VASP, 4 runs (97 to 100 atoms): 1,184 to 1,733 s each on 16 vCPUs (AMD EPYC, Intel Xeon).", "r²SCAN+rVV10 force constants in VASP, 4 runs (97 to 100 atoms): 694 to 734 s each on 16 vCPUs (AMD EPYC).", "r²SCAN+rVV10 elastic constants in VASP, 6 runs (97 to 100 atoms): 855 to 2,140 s each on 16 vCPUs (AMD EPYC, Intel Xeon).", "HSE06 levels in VASP, 4 runs (97 to 100 atoms): 276 to 430 s each on 16 vCPUs (AMD EPYC, Intel Xeon).", "r²SCAN optical spectrum in VASP, 4 runs (97 to 100 atoms): 651 to 846 s each on 16 vCPUs (AMD EPYC).", "r²SCAN response to a field in VASP (again, by damped steps, as the Born charges had missed their sum rule) (100 atoms): 3,059 s on 16 vCPUs (AMD EPYC)."]}